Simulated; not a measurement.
{"formula": "Ba3NiSb2O9", "space_group": "P6_3/mmc", "property": "lattice thermal conductivity", "of": {"temperature_K": 300}, "method": {"name": "the phonons' Boltzmann equation with three-phonon, four-phonon and isotope scattering but none by spins, and wave-like tunnelling between branches, on forces from r²SCAN+U", "program": "The DFT code, phono3py 4.13 and FourPhonon 1.3, with our own scripts for the force constants", "known_error": "In our test of r²SCAN near 300 K on 44 crystals that are bonded in three dimensions, it lay typically 13% above single crystals' measured values and 50% above polycrystals', and one in ten was off by a factor of 2. None of those was a metal or a magnet, or held hydrogen."}, "notes": ["The crystal is taken as perfectly ordered, and any mixing of its elements on one kind of site, as in a solid solution, would usually lower the conductivity, and greatly if their masses differ widely.", "The conductivity is a mean over directions, for the perfect lattice as it is at 0 K, whether or not that survives to this temperature.", "The force constants were fitted to the forces in 22 randomly displaced supercells, with Born charges found by perturbation theory with PBEsol+U, on the crystal as relaxed in that, with a U of 6.2 eV on Ni.", "The strongest bonds set the cubic forces' share, which says little of a loosely held atom.", "The carriers' medians are weighted by the heat that each mode carries, and that of the free path needn't be the product of the other two. These medians follow whichever modes still carry the heat, so more scattering can raise them.", "Branches are counted from the lowest at each wavevector.", "The phonons' mesh has 147 wavevectors, and a listed mode's share of the heat is that of all its equivalent wavevectors together. The modes nearest Γ also stand for the longer waves that the mesh misses, so their shares, and those of the lowest frequencies, depend on the mesh. The four-phonon rates are sampled at random, so the lifetime and share of a mode that is scattered mostly that way can be far off.", "Tunnelling between branches is in the conductivity, and is left out of the shares of the heat and of the medians.", "The grains' walls are taken to scatter every phonon. The values by axis within one grain have the bulk crystal's tunnelling.", "An element's sites are numbered in the order in which the structure lists them.", "The heat capacity and the diffusivity too are the vibrations' alone.", "Wavevectors q are in the reciprocal axes of the conventional cell.", "The values leave out spin–orbit coupling.", "The remaining notes are on the crystal's structure and ground state.", "In our tests on oxides of divalent Mn or Ni, the gap in r²SCAN with a U was mostly too narrow, by up to 1.8 eV.", "r²SCAN+U can choose the wrong magnetic order, or give one to a crystal that really has none."], "caution": "The crystal's structure or ground state is in some doubt; see the notes after the results.", "values": {"conductivity_W_per_m_K": 2.5, "conductivity_by_axis_W_per_m_K": {"a": 2.4, "b": 2.4, "c": 2.6}, "isotopically_pure_conductivity_W_per_m_K": 2.5, "conductivity_in_100_nm_grains_W_per_m_K": 2.1, "conductivity_by_axis_within_one_100_nm_grain_W_per_m_K": {"a": 2.1, "b": 2.1, "c": 2.0}, "frequency_below_which_heat_is_carried_in_100_nm_grains_cm-1": {"50%": 69, "90%": 308}, "percent_of_heat_by_the_lowest_three_branches_in_100_nm_grains": 38, "lattice_thermal_diffusivity_mm2_per_s": 1.0, "isochoric_heat_capacity_MJ_per_m3_K": 2.37, "heat_carriers": {"median_free_path_nm": 11, "median_speed_km_per_s": 2.6, "median_lifetime_ps": 3.8, "percent_of_heat_capacity_that_carries_half_the_heat": 1.1}, "frequency_below_which_heat_is_carried_cm-1": {"50%": 60, "90%": 279}, "percent_of_heat_by_frequency_cm-1": {"0 to 50": 30, "50 to 100": 42, "100 to 150": 11, "150 to 200": 4, "200 to 250": 2, "250 to 300": 2, "300 to 350": 3, "350 to 400": 2, "over 400": 5}, "percent_of_heat_by_branch": {"1": 12, "2": 18, "3": 12, "4": 4, "5": 8, "6": 5, "7 to 90": 40}, "modes_that_carry_the_most_heat": [{"branch": 3, "at": "q = (1/7, 0, 0)", "equivalent_wavevectors": 6, "frequency_cm-1": 51, "speed_km_per_s": 5.2, "lifetime_ps": 9.8, "percent_of_heat": 9.6}, {"branch": 5, "at": "q = (0, 0, 1/3)", "equivalent_wavevectors": 2, "frequency_cm-1": 45, "speed_km_per_s": 5.5, "lifetime_ps": 23, "percent_of_heat": 7.8}, {"branch": 2, "at": "q = (1/7, 0, 1/3)", "equivalent_wavevectors": 12, "frequency_cm-1": 39, "speed_km_per_s": 3.0, "lifetime_ps": 13, "percent_of_heat": 7.0}, {"branch": 6, "at": "q = (1/7, 0, 1/3)", "equivalent_wavevectors": 12, "frequency_cm-1": 61, "speed_km_per_s": 4.6, "lifetime_ps": 3.8, "percent_of_heat": 5.0}, {"branch": 2, "at": "q = (1/7, 0, 0)", "equivalent_wavevectors": 6, "frequency_cm-1": 28, "speed_km_per_s": 2.9, "lifetime_ps": 14, "percent_of_heat": 4.4}, {"branch": 1, "at": "q = (1/7, 0, 1/3)", "equivalent_wavevectors": 12, "frequency_cm-1": 34, "speed_km_per_s": 2.7, "lifetime_ps": 6.4, "percent_of_heat": 2.9}, {"branch": 1, "at": "q = (1/7, 0, 0)", "equivalent_wavevectors": 6, "frequency_cm-1": 23, "speed_km_per_s": 2.5, "lifetime_ps": 9.5, "percent_of_heat": 2.2}, {"branch": 10, "at": "q = (1/7, 1/7, 0)", "equivalent_wavevectors": 6, "frequency_cm-1": 83, "speed_km_per_s": 4.1, "lifetime_ps": 4.6, "percent_of_heat": 2.1}], "heat_capacity_weighted_anharmonic_linewidth_percent_of_frequency": 3.0, "cubic_forces_at_classical_thermal_displacements_percent_of_harmonic": 16, "four_phonon_percent_of_heat_carrying_phonons_scattering": 17, "tunnelling_percent_of_conductivity": 16}, "structure": {"cell": {"a": 5.85, "c": 14.449}, "sites": [["Ba", "2b", 0, 0, 0.25], ["Ba", "4f", "1/3", "2/3", 0.0876], ["Ni", "2a", 0, 0, 0], ["Sb", "4f", "1/3", "2/3", 0.6513], ["O", "6h", 0.5183, 0.0366, 0.25], ["O", "12k", 0.1689, 0.3378, 0.5838]], "relaxed_in": "r²SCAN+U (U = 2.4 eV on Ni)", "starting_structure": "a calculated one from the Materials Project"}, "ground_state": {"method": "r²SCAN+U", "program": "dft", "energy_above_hull_meV_per_atom": 0, "magnetic_order": "antiferromagnetic"}, "notes_on_the_results": {"notes": ["The forces are those of the antiferromagnetic state that was calculated, at 0 K. Its spins then have less symmetry than the crystal, so the fit averages the force constants over their domains, and misses the harmonic forces by 0.6%. Heat that the spins carry is left out, and so is their scattering of phonons. That scattering would lower the lattice's part, above all where the spins are disordered. In our test at 300 K, MnF₂, MnO and MnTe, and NiO and Fe₂O₃ with a U, came out at 0.7 to 1.4 times their measured conductivities, but Cr₂O₃ at 3.4 times.", "The conductivity would be 21% higher without four-phonon scattering, and 1% lower in the relaxation-time approximation.", "Our own correction for the longest sound waves, which phono3py's mesh samples poorly, gives 14% of the conductivity.", "Tunnelling isn't calculated again for the mean values without four-phonon scattering, with one isotope of each element and in grains, but is held at 0.40 W/(m K).", "By the fitted force constants, the lowest optical mode at Γ is 46 cm⁻¹, with 60% of its kinetic energy on O (56% on O2), 21% on Sb and 19% on Ba (19% on Ba2); and the lowest mode of the waves that double the cell, at A, is 30 cm⁻¹, moving the atoms mostly perpendicular to c, with 49% of its kinetic energy on Ba (35% on Ba2 and 14% on Ba1), 26% on Sb and 18% on O (13% on O2). Under 40 cm⁻¹ the fit can be off by tens of cm⁻¹, and can hide a weak instability.", "A separate calculation of its harmonic spectrum, by frozen waves, found no imaginary mode at its own wavevectors.", "The remaining notes are on the crystal's structure and ground state.", "A non-collinear magnetic order, of which none was calculated, is likely to be lower."]}, "run_times": {"this_property": ["Drawing of randomly displaced supercells: 5 s on 4 vCPUs (AMD EPYC).", "r²SCAN+U single point, 26 runs (spin-polarised): from 38 s (180 atoms, 1 k-point) to 7.7 min (300 atoms, 2 k-points) on 16 vCPUs, summing to 57 min.", "PBEsol+U single point, 2 runs (60 atoms, spin-polarised): 19 s (12 k-points) and 31 s (48 k-points) on 16 vCPUs (AMD EPYC).", "PBEsol+U relaxation (60 atoms, 12 k-points, spin-polarised, 6 steps): 34 s on 16 vCPUs (AMD EPYC).", "PBEsol+U single point with band energies, 2 runs (60 atoms, 48 k-points, spin-polarised): 59 s (bands at 14 k-points) and 80 s (bands at 39 k-points) on 16 vCPUs (AMD EPYC).", "PBEsol+U DFPT permittivity and Born charges with their ground state (60 atoms, 24 k-points, 128-point k-mesh for the field's response in a reduced basis, spin-polarised): 22 min on 32 vCPUs (AMD EPYC).", "phono3py and FourPhonon, phonon Boltzmann transport with three-phonon scattering and randomly sampled four-phonon processes, after a fit of force constants to given forces (30 atoms, 147 three-phonon q-points): 2.5 min on 16 vCPUs (Intel Xeon).", "Together these used 28 vCPU-hours."]}}